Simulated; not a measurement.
{"formula": "YbOCl", "space_group": "R-3m", "property": "a calculation that gave no result", "of": {"calculation": "a core-hole calculation", "settings": {"element": "Cl", "functional": "hse06"}}, "method": {"name": "a core-hole calculation in HSE06, for the crystal as relaxed in r²SCAN+rVV10", "program": "dft"}, "notes": ["The remaining notes are on the crystal's structure and ground state.", "r²SCAN binds trivalent Yb too weakly, by about 0.6 eV for each Yb atom beyond its usual error, and divalent YbCl₂ by 0.4, in our tests against measurement. It also puts Yb's filled 4f levels too high, which narrows the gap of a compound of divalent Yb or closes it.", "Beside the open 4f shell of trivalent Ce, Eu or Yb, the gap in r²SCAN+rVV10 usually opens at the 4f levels, and was 4 to 8 times too narrow in our tests on five oxides.", "r²SCAN+rVV10 can choose the wrong magnetic order, or give one to a crystal that really has none."], "caution": "The crystal's structure or ground state is in some doubt; see the notes after the results.", "structure": {"cell": {"a": 3.71, "c": 27.546}, "sites": [["Yb", "6c", 0, 0, 0.1157], ["O", "6c", 0, 0, 0.1968], ["Cl", "6c", 0, 0, 0.3872]], "relaxed_in": "r²SCAN+rVV10", "starting_structure": "a calculated one from the Materials Project"}, "ground_state": {"method": "r²SCAN+rVV10", "program": "dft", "energy_above_hull_meV_per_atom": 0, "magnetic_order": "ferromagnetic", "kind_of_order_is_decided_in_this_method": false}, "notes_on_the_results": {"notes": ["The electrons did not reach self-consistency.", "The remaining notes are on the crystal's structure and ground state.", "Only estimates put some other structures of this formula higher, so one may still be lower. They rest partly on a stored DFT result in the DFT code's r²SCAN, shifted by a fit to the scale of the DFT code's r²SCAN+rVV10, and partly on a structure that a learned potential relaxed, and DFT didn't.", "The magnetic order is undecided, since the lowest states are too close to rank with confidence.", "The gap depends on the order: in r²SCAN+rVV10 and on the same k-points, another state, with opposed spins and no net moment, has a gap that is 0.08 eV wider."]}, "run_times": {"this_calculation": ["HSE06 single point (6 atoms, 100 k-points, spin-polarised): 82 s on 16 vCPUs (AMD EPYC).", "PBEsol+U DFPT permittivity and Born charges with their ground state (6 atoms, 432 k-points, 576-point k-mesh for the field's response in a reduced basis, 1,536-point k-mesh for the sum of the electric susceptibility, spin-polarised): 4.2 min on 16 vCPUs (Intel Xeon).", "pydefect, image-charge correction: 2 s on 4 vCPUs (AMD EPYC).", "HSE06 ΔSCF core-level binding energy from a ground state and a core-hole run, with its SCF unconverged (54 atoms, 9 k-points, spin-polarised): 12 min on 32 vCPUs (Intel Xeon).", "Together these used 8.0 vCPU-hours."]}}